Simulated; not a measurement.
{"fragment": "RhCl", "formula": "RhCl", "face": "Rh(211)", "about": "Part of a network of reactions for the thermal atomic layer deposition of Rh on itself. The slab was cut from the crystal at rev-vdW-DF2's lattice (a = 3.811 Å), and is 8.4 Å thick, with its lowest 50% of atoms held. It has (111) terraces three atoms wide, between (100) steps. In rev-vdW-DF2's tests of this slab with Cl, CO and an adatom, a finer k-mesh than the energies' moved an energy of adsorption by up to 0.02 eV (1.3%), a wider cell (where the site was the same) by 0.006 eV (0.4%), and more held layers by 0.03 eV (1.7%), where the percentages are of those energies' mean size. The clean slab has no moment in rev-vdW-DF2, but r²SCAN+rVV10 has a magnetic state that is 2 meV an atom lower, which isn't used.", "method": "Plane-wave PAW DFT. rev-vdW-DF2 made the structures and vibrations, from starts that learned potentials proposed, and r²SCAN+rVV10, optB88-vdW and RPBE are single points on those structures. optB88-vdW is close kin to rev-vdW-DF2, so their agreement shows little, and RPBE has no dispersion, so it binds large fragments too weakly. A star marks what is adsorbed. Each fragment is alone in its cell on a clean face, where a film that grows is crowded and rough. Energies are electronic, with no zero-point energy unless they say so. The slab is Rh72, with its lowest 36 atoms held, in a cell of 1.07 nm² by 25 Å, with a dipole correction. Its k-mesh is 2×2 shifted for structures and 3×3 for energies, which are extrapolated from a Gaussian smearing of 0.2 eV. Each energy had a search for lower electronic states. rev-vdW-DF2's also tested for a magnet, and the other methods have spin only where it found one. Free molecules and solids were relaxed in rev-vdW-DF2 too, in cells and meshes of their own, and each method has one cutoff for them and the slab. Atoms count as bonded within 1.22 times the sum of their covalent radii plus 0.1 Å, and hollows of different stacking aren't told apart. Wavenumbers are with the slab held still, so by the reduced mass the stretch of a bond to one of its atoms is too low, by up to about half where that atom is much the lighter.", "search": "The learned potential PET-MAD relaxed 40 starts, which were made by docking it at random sites. It then tried 16 changes to the lowest. Another learned potential relaxed 48 more starts. DFT relaxed 5 of the proposed structures.", "known_errors": ["Against 9 binding energies of H, O and small molecules on Ru, Rh and Ir, derived from measurements, the mean absolute error was 0.33 eV (29% of the mean size) in rev-vdW-DF2, 0.49 (43%) in r²SCAN+rVV10, 0.33 (29%) in optB88-vdW and 0.29 (25%) in RPBE. In rev-vdW-DF2, all of them were too strong. RPBE's error is mostly that of NH₃ and two alkanes, which it binds too weakly or not at all. In rev-vdW-DF2, 7 differences between them of over 0.2 eV (0.61 on average) were 25% off, and 100% had the right sign. So rev-vdW-DF2 missed our pass mark (0.2 eV and 25%, with differences under 50% off and 85% right in sign). Trends between faces are barely tested. No measured case had a halogen, a precursor or a large ligand, or was on Mo or a compound.", "In all 26 whole reactions that were checked against tabulated enthalpies (of metal halides, carbonyls and RuO₄), all four methods put the way from the gaseous precursor to the film too far uphill, by a mean 1.6 to 1.9 eV a molecule (47% to 57% of the mean size). Their spread doesn't show this error, and how it's shared among the steps is unknown.", "A random 75 early fragments were searched again, about three times as hard and from another seed. In rev-vdW-DF2 that found a state over 0.1 eV lower (3% of a mean formation energy) in 6 of them, by at most 0.8 eV. The larger ones among them had had about 50 to 65 starts on PET-MAD, where later ones have 112."], "first_starts_that_became_something_else_on_PET-MAD": {"Rh* + Cl*": 1}, "formation_energy_eV": {"reaction": "Rh(solid) + HCl(g) → RhCl* + 0.5 H2(g)", "rev-vdW-DF2": -1.17, "r²SCAN+rVV10": -1.38, "optB88-vdW": -1.2, "RPBE": -0.76, "range": "0.62 eV, 55% of their mean size (0.21 eV without RPBE)", "signs": "agree"}, "in_rev-vdW-DF2": {"bonded": "Rh to 5 Rh; Cl to 2 Rh", "bonds_to_the_slab_Å": {"Rh1–Rh(s)": [2.54, 2.54, 2.57, 2.72, 2.72], "Cl2–Rh(s)": [2.45, 2.45]}, "own_bonds_Å": {"Rh1–Cl2": 2.42}, "bader_charge_e": -0.28, "bader_charges_e": {"Rh1": 0.12, "Cl2": -0.4}, "work_function_eV": {"clean": 5.15, "with_it": 5.12}, "d_band_centre_of_the_bonded_atoms_when_clean_eV": -1.76, "largest_move_of_a_slab_atom_Å": 0.08, "wavenumbers_cm-1": "107 109 119 147 179 251", "poses_and_their_eV_above_it_on_the_structures_mesh": [["Rh to 5 Rh; Cl to 2 Rh", 0.0], ["Rh to 5 Rh; Cl to 1 Rh", 0.23], ["Rh to 5 Rh; Cl to 1 Rh", 0.29]], "structure_Å": "Rh1 0.00 0.00 0.73; Cl2 -1.28 -1.56 2.06; Rh(s) -1.07 0.87 -1.41; Rh(s) 1.06 -0.88 -1.41; Rh(s) 1.37 1.67 -0.66; Rh(s) -0.34 -2.62 0.06; Rh(s) -2.50 -0.86 0.06"}, "run_times": ["a search for a fragment's poses with the learned potential PET-MAD (74 atoms): 169 s on 16 vCPUs (AMD EPYC).", "relaxations with a learned potential, and not DFT (74 atoms): 7 s on one shared H100.", "rev-vdW-DF2 relaxation of a slab, 6 runs (72 to 74 atoms): 34 to 508 s each on 16 vCPUs (AMD EPYC, Intel Xeon).", "rev-vdW-DF2 single point on a slab, with a search for lower electronic states, 3 runs (72 to 74 atoms): 25 to 363 s each on 16 vCPUs (AMD EPYC).", "r²SCAN+rVV10 single point on a slab, with a search for lower electronic states, 2 runs (72 to 74 atoms): 122 to 220 s each on 16 vCPUs (AMD EPYC, Intel Xeon).", "optB88-vdW single point on a slab, with a search for lower electronic states, 2 runs (72 to 74 atoms): 38 to 139 s each on 16 vCPUs (AMD EPYC, Intel Xeon).", "RPBE single point on a slab, with a search for lower electronic states, 2 runs (72 to 74 atoms): 29 to 57 s each on 16 vCPUs (AMD EPYC, Intel Xeon).", "rev-vdW-DF2 force constants of an adsorbate by finite differences in the DFT code (74 atoms): 369 s on 16 vCPUs (AMD EPYC)."]}